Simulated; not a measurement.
{"formula": "K2SiS3", "space_group": "C2/m", "property": "lattice thermal conductivity", "of": {"temperature_K": 600}, "method": {"name": "the phonons' Boltzmann equation by relaxation times, with three-phonon and isotope scattering, and wave-like tunnelling between branches, on forces from r²SCAN+rVV10", "program": "The DFT code and phono3py 4.13, with our own scripts for the force constants", "known_error": "In our tests near 300 K, some in PBEsol, crystals that were too anharmonic for this method or had imaginary modes came out at 0.3 to 4 times the measured value."}, "notes": ["The crystal is taken as perfectly ordered, and any mixing of its elements on one kind of site, as in a solid solution, would usually lower the conductivity, and greatly if their masses differ widely.", "An element's sites are numbered in the order in which the structure lists them.", "Wavevectors q are in the reciprocal axes of the conventional cell.", "The remaining notes are on the crystal's structure and ground state.", "The gap in r²SCAN+rVV10 is typically 20 to 30% too narrow, by our tests."], "caution": "Some of these results are doubtful; see the notes after them.", "structure": {"cell": {"a": 12.833, "b": 6.613, "c": 9.18, "beta": 125.23}, "sites": [["K", "4i", 0.0824, 0, 0.3657], ["K", "4i", 0.3101, 0, 0.1884], ["Si", "4i", 0.3807, 0, 0.8168], ["S", "4g", 0, 0.2551, 0], ["S", "4i", 0.2039, 0, 0.7763], ["S", "4i", 0.3845, 0, 0.5942]], "relaxed_in": "r²SCAN+rVV10", "starting_structure": "a calculated one, made by putting other elements into a structure from the Materials Project or the Crystallography Open Database and relaxing it with the learned potential PET-OMat"}, "values": {"conductivity_W_per_m_K": null}, "ground_state": {"method": "r²SCAN+rVV10", "program": "dft", "energy_above_hull_meV_per_atom": 0, "magnetic_order": "none"}, "notes_on_the_results": {"notes": ["The conductivity isn't settled, since the fitted force constants give imaginary phonons, among them one of 6i cm⁻¹ at q = (1/6, 0, 1/12) (in the Brillouin zone of C2/m), moving the atoms mostly along b, with 51% of its kinetic energy on S (22% on S2 and 16% on S1), 38% on K (21% on K2 and 17% on K1) and 11% on Si, which may be the fit's error or a real instability.", "With the imaginary modes simply left out, phono3py gives 0.72 W/(m K) at 600 K, as a mean over directions, with principal values from 0.60 to 0.80. That is by relaxation times and tunnelling, and without four-phonon scattering. It may be far off, and counts as no value. In our test in DFT, five real crystals with modes of up to 110i cm⁻¹ came out at 0.3 to 1.9 times their measured conductivities.", "In its harmonic spectrum, by frozen waves, a mode at Γ or on the zone's boundary is too soft, beside the calculation's noise, to be sure of its frequency or that it's real."]}, "run_times": {"this_property": ["Drawing of randomly displaced supercells: 1 s on 4 vCPUs (AMD EPYC).", "r²SCAN+rVV10 single point, 122 runs: from 5 s (36 atoms, 6 k-points) to 30 s (60 atoms, 9 k-points) on 16 vCPUs (Intel Xeon), summing to 28 min.", "r²SCAN DFPT permittivity and Born charges with their ground state (12 atoms, 36 k-points, further k-points of its own for the field's response): 26 s on 16 vCPUs (Intel Xeon).", "phono3py, harmonic phonons, after a fit of force constants to given forces (12 atoms, 770 q-points): 78 s on 16 vCPUs (Intel Xeon).", "phono3py, phonon Boltzmann transport by relaxation times with three-phonon scattering, after a fit of force constants to given forces (12 atoms, 770 q-points): 4.8 min on 16 vCPUs (AMD EPYC).", "Together these used 9.1 vCPU-hours."]}}